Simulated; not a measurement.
{"formula": "LiPt2Al", "space_group": "I4/mmm", "property": "plasma frequency and Fermi velocity", "method": {"name": "r²SCAN", "program": "The DFT code and BoltzTraP2 26.3.1", "known_error": "In our tests on 28 metals, its plasma frequencies missed the measured ones by 13% in the median and were mostly too high, most of all in the magnets Fe and FeSn, at 1.7 and 2.6 times the measured."}, "notes": ["BoltzTraP2 interpolated the bands from 349 irreducible k-points. The sums over the Fermi surface are at 300 K, without spin–orbit coupling. The plasma frequency is Drude's, unscreened. All electrons are taken to have one mean free path λ, which isn't calculated. Correlations that make electrons heavier are left out."], "values": {"plasma_frequency_eV": 7.38, "rms_fermi_velocity_1e5_m_per_s": 12.9, "resistivity_times_mean_free_path_1e-16_ohm_m2": 11.9, "lowest_plasma_frequency_eV": 6.47, "highest_plasma_frequency_eV": 8.92, "resistivity_times_mean_free_path_along_best_axis_1e-16_ohm_m2": 7.69, "resistivity_times_mean_free_path_along_worst_axis_1e-16_ohm_m2": 16.3}, "structure": {"cell": {"a": 4.074, "c": 6.427}, "sites": [["Li", "2a", 0, 0, 0], ["Pt", "4d", 0, 0.5, 0.25], ["Al", "2b", 0, 0, 0.5]], "relaxed_in": "r²SCAN", "starting_structure": "a calculated one from the Open Quantum Materials Database"}, "ground_state": {"method": "r²SCAN", "program": "dft", "energy_above_hull_meV_per_atom": 0, "magnetic_order": "none"}, "notes_on_the_results": {"notes": ["The plasma frequency is 6.47 eV in the ab plane and 8.92 along c, with a root mean square of 7.38. On their own k-mesh, these sums have 0.17 states per eV and atom at the Fermi level.", "The resistivity times λ is 16.3 × 10⁻¹⁶ Ω m² in the ab plane and 7.69 along c, with a harmonic mean of 11.9."]}, "run_times": {"this_property": ["r²SCAN single point with band energies, 3 runs (4 atoms, 800 k-points): from 13 s (bands at 320 k-points) to 31 s (bands at 163 k-points) on 4 vCPUs (Intel Xeon), summing to 58 s.", "BoltzTraP2, band interpolation and Boltzmann transport, 2 runs (4 atoms, 4 bands): 7 s (163 irreducible k-points) and 9 s (349 irreducible k-points) on 4 vCPUs (Intel Xeon).", "Together these used 4.9 vCPU-minutes."]}}